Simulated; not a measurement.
{"formula": "YPd3P2", "space_group": "C2/m", "property": "relaxed structure and formation energy", "method": {"name": "r²SCAN", "program": "dft", "known_error": "On compounds other than oxides and halides in our tests, it missed measured formation enthalpies by 0.06 eV per atom and volumes by 1.6% on average. Its competing phases and elements may have used any of our builds. Put on one zero, their energies agreed within 0.13 meV per atom in nine of ten, but about one magnetic run in fifty ended in another state."}, "notes": ["A learned potential took the relaxation's first steps, and DFT finished it. No distortion of lower symmetry was looked for, except any that an order of spins or orbitals brings, so the crystal may be unstable against one.", "The hull is built from a list of measured and predicted phases of these elements, in the same method. Most of those were relaxed by a learned potential and then loosely by DFT, which in a few left the potential's cell as it was.", "In our tests the cohesive energies of 22 transition metals missed by 0.4 eV per atom on average, and a compound carries its elements' errors in proportion.", "The states at the Fermi level are averaged over about 0.1 eV.", "A label such as Y1 counts that element's sites, in the structure's order.", "The formation energy is relative to hcp Y (ferromagnetic in r²SCAN, unlike the real metal; the moments lower that metal by about 40 meV per Y atom), fcc Pd (ferromagnetic in r²SCAN, unlike the real metal; the moments lower that metal by about 10 meV per Pd atom) and black P (measured enthalpies usually start from red P or else from white P, which lies higher).", "Our list of phases has no other structure of this formula, so none was compared."], "values": {"formation_energy_eV_per_atom": -0.953, "energy_above_hull_meV_per_atom": 25, "cohesive_energy_eV_per_atom": 4.82, "band_gap_eV": 0.0, "states_at_fermi_level_per_eV_per_atom": 0.34, "unenhanced_sommerfeld_coefficient_mJ_per_K2_per_mol_of_atoms": 0.79, "density_g_per_cm3": 7.92, "volume_Å3_per_atom": 16.42, "magnetic_order": "none", "dimensions_of_bonding": 3, "is_polar": false, "nearest_neighbours_Å": {"Pd–P": 2.27, "Y–P": 2.95}, "neighbours": {"Y1": "6 P (4 at 2.95 and 2 at 3.16 Å) and 6 Pd (2 at 3.12 and 4 at 3.16 Å) [YP₆ octahedron, angles 82 to 98°]", "Y2": "6 P (2 at 2.98, 2 at 3.09 and 2 at 3.14 Å) and 8 Pd at 3.01 to 3.40 Å [YP₆ trigonal prism]", "Pd1": "4 P (2 at 2.33 and 2 at 2.86 Å, the nearest two 180° apart), 4 Pd at 2.81 Å and 4 Y at 3.24 Å", "Pd2": "4 P (2 at 2.48 and 2 at 2.49 Å), 5 Pd (2 at 2.81, 2 at 2.86 and 1 at 2.90 Å) and 2 Y at 3.01 and 3.12 Å", "Pd3": "4 P (1 at 2.27, 1 at 2.41 and 2 at 2.70 Å, the nearest two 125° apart), 5 Pd (2 at 2.80, 2 at 2.84 and 1 at 2.90 Å) and 2 Y at 3.06 Å", "Pd4": "4 P (1 at 2.38, 1 at 2.39 and 2 at 2.54 Å), 3 Pd (1 at 2.75 and 2 at 2.89 Å) and 2 Y at 3.17 Å [PdP₄ tetrahedron, angles 99 to 116°]", "Pd5": "4 P (1 at 2.40, 2 at 2.46 and 1 at 2.72 Å), 5 Pd (1 at 2.75, 2 at 2.80 and 2 at 2.86 Å) and 3 Y (2 at 3.16 and 1 at 3.40 Å)", "P1": "6 Pd at 2.38 to 2.54 Å and 3 Y (2 at 3.14 and 1 at 3.16 Å)", "P2": "7 Pd at 2.27 to 2.70 Å and 2 Y at 3.09 Å", "P3": "5 Pd at 2.39 to 2.86 Å and 4 Y (2 at 2.95 and 2 at 2.98 Å)"}, "shortest_distances_of_other_pairs_Å": {"Y–Y": 3.87}, "lowest_mixture_of_other_formulas": [{"formula": "YPd4P2", "space_group": "Pnma", "share_of_atoms": 0.833, "formation_energy_eV_per_atom": -0.917, "structure_is_by_analogy": true}, {"formula": "YP", "space_group": "Fm-3m", "share_of_atoms": 0.095, "formation_energy_eV_per_atom": -1.872, "structure_is_from": "the Materials Project"}, {"formula": "PdP2", "space_group": "C2/c", "share_of_atoms": 0.071, "formation_energy_eV_per_atom": -0.497, "structure_is_from": "the Materials Project"}], "energy_above_that_mixture_meV_per_atom": 25}, "structure": {"cell": {"a": 16.122, "b": 3.874, "c": 9.907, "beta": 107.16}, "sites": [["Y", "2a", 0, 0, 0], ["Y", "4i", 0.1465, 0, 0.7006], ["Pd", "2d", 0, 0.5, 0.5], ["Pd", "4i", 0.045, 0, 0.3289], ["Pd", "4i", 0.2326, 0, 0.3902], ["Pd", "4i", 0.3198, 0, 0.0357], ["Pd", "4i", 0.3672, 0, 0.7909], ["P", "4i", 0.2035, 0, 0.1377], ["P", "4i", 0.3672, 0, 0.5483], ["P", "4i", 0.4624, 0, 0.199]], "relaxed_in": "r²SCAN", "before_relaxation": {"source": "a calculated one from the Alexandria database", "space_group": "C2/m", "cell": {"a": 16.196, "b": 3.929, "c": 9.896, "beta": 107.66}, "sites": [["Y", "2a", 0, 0, 0], ["Y", "4i", 0.1486, 0, 0.6987], ["Pd", "2d", 0, 0.5, 0.5], ["Pd", "4i", 0.044, 0, 0.3288], ["Pd", "4i", 0.2297, 0, 0.3898], ["Pd", "4i", 0.3208, 0, 0.0374], ["Pd", "4i", 0.3709, 0, 0.795], ["P", "4i", 0.2017, 0, 0.1349], ["P", "4i", 0.3664, 0, 0.5486], ["P", "4i", 0.4621, 0, 0.2059]]}}, "notes_on_the_results": {"notes": ["Through its 6 P, Y1 shares edges with 4 Y and 10 Pd, and corners with 8 Y (Y–P–Y 140 to 155°) and 12 Pd. Through its 6 P, Y2 shares faces with 2 Y, edges with 1 Y and 11 Pd, and corners with 4 Y (Y–P–Y 140 to 155°) and 14 Pd. Through its 4 P, each Pd shares edges with 3 to 5 Y and 3 to 7 Pd, and corners with 3 to 6 Y and 6 to 13 Pd (Pd–P–Pd 92 to 144°).", "The relaxed crystal is itself among the listed phases, one from Alexandria.", "No lower state came from starting with parallel spins."]}, "run_times": {"relaxation_and_ground_state": ["The learned potential PET-MAD, first guess at the structure, which DFT may not use (18 atoms): 27 s on 4 vCPUs (AMD EPYC).", "r²SCAN single point, 2 runs (18 atoms, spin-polarised): 25 s (36 k-points) and 68 s (120 k-points, light settings) on 4 vCPUs (Intel Xeon).", "r²SCAN single point (18 atoms, 120 k-points, spin-polarised, light settings): 3 s on one H100 GPU.", "r²SCAN single point, 2 runs (18 atoms): 4 s (120 k-points, light settings) and 21 s (375 k-points) on 16 vCPUs.", "r²SCAN relaxation (18 atoms, 144 k-points, 7 steps): 4 s on one H100 GPU.", "r²SCAN single point with band energies (18 atoms, 180 k-points, bands at 277 k-points): 3 s on one H100 GPU.", "Together these used 15 vCPU-minutes and 10 s of an H100."]}}